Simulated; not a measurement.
{"formula": "MnRhTeO6", "space_group": "P-31c", "property": "plasma frequency and Fermi velocity", "method": {"name": "r²SCAN+U (U = 1.7 eV on Mn)", "program": "The DFT code and BoltzTraP2 26.3.1", "known_error": "In our tests on 28 metals, its plasma frequencies missed the measured ones by 13% in the median and were mostly too high, most of all in the magnets Fe and FeSn, at 1.7 and 2.6 times the measured."}, "notes": ["BoltzTraP2 interpolated the bands from 6014 irreducible k-points. The sums over the Fermi surface are at 300 K, without spin–orbit coupling. The plasma frequency is Drude's, unscreened. All electrons are taken to have one mean free path λ, which isn't calculated. Correlations that make electrons heavier are left out.", "These figures depend on the U, and this method can leave a real Mott insulator metallic.", "These are the figures of the magnetic order that is given, and can change much with that order.", "The remaining notes are on the crystal's structure and ground state.", "The magnetic orders were compared without spin–orbit coupling, which is strong on Rh, and can change which is lowest.", "r²SCAN+U can choose the wrong magnetic order, or give one to a crystal that really has none."], "caution": "The crystal's structure or ground state is in some doubt; see the notes after the results.", "values": {"plasma_frequency_eV": 1.16, "rms_fermi_velocity_1e5_m_per_s": 1.39, "resistivity_times_mean_free_path_1e-16_ohm_m2": 54.8, "lowest_plasma_frequency_eV": 1.13, "highest_plasma_frequency_eV": 1.21, "resistivity_times_mean_free_path_along_best_axis_1e-16_ohm_m2": 48.6, "resistivity_times_mean_free_path_along_worst_axis_1e-16_ohm_m2": 58.6, "spin_polarisation_of_current_percent": 100}, "structure": {"cell": {"a": 5.114, "c": 9.011}, "sites": [["Mn", "2b", 0, 0, 0], ["Rh", "2c", "1/3", "2/3", 0.25], ["Te", "2d", "2/3", "1/3", 0.25], ["O", "12i", 0.0075, 0.3564, 0.6321]], "relaxed_in": "r²SCAN+U (U = 1.7 eV on Mn)", "starting_structure": "a calculated one from the Alexandria database"}, "ground_state": {"method": "r²SCAN+U", "program": "dft", "energy_above_hull_meV_per_atom": 33, "magnetic_order": "ferrimagnetic"}, "notes_on_the_results": {"notes": ["The plasma frequency is 1.13 eV in the ab plane and 1.21 along c, with a root mean square of 1.16.", "The resistivity times λ is 58.6 × 10⁻¹⁶ Ω m² in the ab plane and 48.6 along c, with a harmonic mean of 54.8.", "The mean plasma frequency is 1.16 eV for the majority spin and 0.00 eV for the minority spin, which add in squares. In these sums the two spins have 0.30 and 0.00 states per eV and atom. With one relaxation time, the current's spin polarisation is 100%, in favour of the majority spin.", "The remaining notes are on the crystal's structure and ground state.", "The crystal comes out as a metal with its U, which suits insulators: a U favours moments, and an order of charges or orbitals that would open a gap can be missed."]}, "run_times": {"this_property": ["r²SCAN+U single point with band energies, 26 runs (18 atoms, 432 k-points, spin-polarised): from 37 s (bands at 115 k-points) to 97 s (bands at 463 k-points) on 16 vCPUs (AMD EPYC), summing to 28 min.", "BoltzTraP2, band interpolation and Boltzmann transport, 4 runs (18 atoms): from 5 s (9 bands, 115 irreducible k-points) to 30 s (10 bands, 2,186 irreducible k-points) on 4 vCPUs (AMD EPYC), summing to 47 s.", "BoltzTraP2, band interpolation and Boltzmann transport (18 atoms, 10 bands, 6,014 irreducible k-points): 84 s on 32 vCPUs (AMD EPYC).", "Together these used 8.2 vCPU-hours."]}}